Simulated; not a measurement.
{"formula": "NaTb(SO4)2·H2O", "space_group": "P3_121", "property": "surface energy and band edges", "of": {"face": "(1 0 -1 0)", "terminations": ["half a plane of H, with half a plane of H at 0.54 Å, O (out of OH) at 0.77 Å and O at 1.68 Å beneath it as cut", "O, with 3 O at 0.26 Å, H (out of OH) at 0.48 Å, half a plane of H at 0.77 Å, S at 0.94 Å, NaTbO at 1.02 Å, S at 1.11 Å, half a plane of H at 1.32 Å and OH at 1.56 Å beneath it as cut"]}, "method": {"name": "r²SCAN on a slab, with HSE06 for the band edges that are marked so", "program": "our DFT code", "known_error": "In our tests on ten faces, ionisation energies were on average 0.4 eV off in HSE06 and 0.8 in r²SCAN, and up to 1.1 and 1.7 too low (MgO), and seven faces' affinities 0.3 and 0.4 eV off on average, and up to 0.9 and 1.2; the surface energy is untested."}, "notes": ["The band edges are the crystal's own, and leave out the face's states in the gap, which either side may hold.", "The cut isn't flat, but goes round some atoms.", "The cut breaks 4.6 Na–O (2.37 to 2.41 Å) and 4.6 Tb–O (2.37 to 2.40 Å) bonds per nm², besides 4.6 H···O (2.22 Å) hydrogen bonds, for the two new faces together.", "The slab's two sides differ, so its energy and stress are their means, and any pair of numbers is in the order of the terminations.", "The band edges leave out the 4f levels of Tb, which may really lie in the gap and set the ionisation energy or the affinity.", "The slab is bare and stoichiometric. A learned potential (PET-OMat) chose its cut and starting positions, from which r²SCAN relaxed it, with its middle held. A reconstruction may have been missed.", "The remaining notes are on the crystal's structure and ground state.", "Tb is calculated as trivalent, with its 4f electrons held in the core, so their moment and levels are left out. Its PAW file is pslibrary's, regenerated with an added f projector that was set by agreement with VASP.", "Tb's filled 4f level can really lie above the anions' bands, and narrow the gap greatly.", "The gap in r²SCAN is usually too narrow, unless a real 4f level lies inside it."], "caution": "Some of these results are doubtful; see the notes after them.", "values": {"mean_surface_energy_J_per_m2": 0.35, "ionisation_energy_eV": [7.26, 7.79], "electron_affinity_eV": [0.57, 1.11], "ionisation_energy_hse06_eV": [8.14, 8.67], "electron_affinity_hse06_eV": [0.27, 0.8], "filled_surface_states_above_valence_top_eV": 0.53, "empty_surface_states_below_conduction_bottom_eV": 0.39, "mean_tensile_surface_stress_averaged_over_directions_N_per_m": 0.4, "outer_atoms_move_out_from_slab_middle_A": [{"H": -0.04}, {"O": -0.34}]}, "structure": {"cell": {"a": 6.848, "c": 12.687}, "sites": [["Na", "3a", 0.4733, 0, "1/3"], ["Tb", "3b", 0.4369, 0, "5/6"], ["H", "6c", 0.0425, 0.9506, 0.5432], ["S", "6c", 0.014, 0.4567, 0.4074], ["O", "3b", 0.0878, 0, "5/6"], ["O", "6c", 0.126, 0.3846, 0.9947], ["O", "6c", 0.1274, 0.6209, 0.8503], ["O", "6c", 0.1332, 0.6485, 0.3339], ["O", "6c", 0.1725, 0.414, 0.4682]], "relaxed_in": "r²SCAN", "starting_structure": "a calculated one from the Materials Project", "slab": {"atoms": 135, "thickness_A": 17.8, "surface_cell": {"a": 6.85, "b": 12.69, "gamma": 90.0}}}, "ground_state": {"method": "r²SCAN", "program": "our DFT code", "energy_above_hull_meV_per_atom": 0, "magnetic_order_without_4f_moments": "none"}, "notes_on_the_results": {"notes": ["Relaxing moves H atoms by up to 2.2 Å, so the values are of a face that has rearranged, and may no longer end as it was cut.", "The lowest of the face's empty states lies only 0.97 eV under the lower of the two vacuum levels. If it's on that side, it may reach well outside the face.", "The gap is wider than any in our tests, so the band edges may be off by more than in those.", "Another cut of this face gives 0.39 J/m², as the mean of its two sides."]}, "run_times": {"this_property": ["The learned potential PET-OMat, first guess at the structure, which DFT may not use (45 atoms): 14 s on 4 vCPUs (AMD EPYC).", "The learned potential PET-OMat, screening and relaxations of candidate slabs, 6 runs: from 8 s (at most 128 atoms) to 28 min (at most 200 atoms, 8 faces) on 16 vCPUs (AMD EPYC), summing to 61 min.", "Our DFT code, r²SCAN single point, 22 runs: from 16 s (90 atoms, 2 k-points, cell with vacuum) to 8.6 min (135 atoms, 32 k-points, cell with vacuum) on 16 vCPUs, summing to 50 min.", "Our DFT code, r²SCAN single point, 4 runs (45 atoms): from 76 s (32 k-points) to 1.7 min (30 k-points) on 4 vCPUs (Intel Xeon), summing to 5.9 min.", "Our DFT code, r²SCAN relaxation in a fixed cell, 8 runs (cell with vacuum): from 57 s (90 atoms, 6 k-points, 12 steps) to 8.4 min (270 atoms, 4 k-points, 9 steps) on 16 vCPUs, summing to 29 min.", "Our DFT code, r²SCAN single point with band energies, 4 runs (cell with vacuum): from 3.9 min (135 atoms, 6 k-points, bands at 17 k-points) to 13 min (270 atoms, 4 k-points, bands at 14 k-points) on 16 vCPUs (Intel Xeon), summing to 31 min.", "Our DFT code, r²SCAN single point with band energies (45 atoms, 18 k-points, bands at 1 k-point): 36 s on 4 vCPUs (Intel Xeon).", "Our DFT code, HSE06 single point with band energies (45 atoms, 18 k-points, bands at 1 k-point): 3.9 min on 16 vCPUs (Intel Xeon).", "Our DFT code, HSE06 single point, 2 runs (90 atoms, 2 k-points, cell with vacuum): 12 to 18 min each on 16 vCPUs.", "Our DFT code, HSE06 single point, 2 runs (180 atoms, 2 k-points, cell with vacuum): 1.7 to 2.1 h each on 32 vCPUs (Intel Xeon).", "Together these used 177 vCPU-hours.", "These runs were for 6 cuts of its faces together."]}}